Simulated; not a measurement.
{"formula": "InSiSe3", "space_group": "C2/m", "property": "point defect", "of": {"defect": "As on Se's site", "site": ["Se", "4i", 0.3118, 0, 0.3888]}, "method": {"name": "HSE06 supercell at one k-point, with the atoms held where r²SCAN+rVV10 left them after a search in PBEsol, and corrected for its size", "program": "VASP 6.6.1, with our DFT code for the band gap and the permittivities, and pydefect 0.10.1 for the correction"}, "notes": ["Only the nearest neighbours are listed, so longer bonds may be left out."], "caution": "Some of these results are doubtful; see the notes after them.", "structure": {"cell": {"a": 13.063, "b": 3.724, "c": 10.424, "beta": 91.78}, "sites": [["In", "4i", 0.0912, 0, 0.4362], ["Si", "4i", 0.403, 0, 0.2054], ["Se", "4i", 0.1432, 0, 0.9197], ["Se", "4i", 0.3118, 0, 0.3888], ["Se", "4i", 0.4239, 0, 0.7574]], "relaxed_in": "r²SCAN+rVV10", "starting_structure": "a calculated one from the Alexandria database"}, "values": {"host_band_gap_eV": 1.25}, "ground_state": {"method": "r²SCAN+rVV10", "program": "our DFT code", "energy_above_hull_meV_per_atom": 112, "magnetic_order": "none"}, "notes_on_the_results": {"notes": ["Charges from +1 to −1 were calculated, in a supercell of 50 atoms whose images lie 10.4 Å apart. There, at one mean-value k-point, away from Γ, VASP relaxed eleven defect structures with PBEsol, and then, with r²SCAN+rVV10, the best at each charge that the defect held. A relaxation stops, often at its first step in the second functional, once it is predicted to gain under 4 meV more in the first or 8 meV in the second, and that gain is counted. One that runs out of steps may have up to 50 meV left. The size correction (after Kumagai and Oba) uses a static permittivity of 8.6 to 19.3 by axis. Of three sites it is on the one that is lowest at a charge of −1, by 0.15 and 0.26 eV in PBEsol. Its other charges were started only there, and on another site its levels may differ.", "VASP then ran HSE06 on two of the defect's structures and on the perfect cell, with the atoms held. Those are the states that were stable in r²SCAN or might become so, and the hybrid hasn't tested any other charge. The valence-band top is the perfect cell's highest level, moved by r²SCAN's step from its k-point to the true top, and the gap of 1.3 eV is HSE06's by our DFT code.", "As the Fermi level rises through the gap, the defect's charge seems to go from +1 to −1. (+1/−1) isn't settled: at a charge of 0, the search for a trapped hole found only one that has at most a quarter of its orbital on any one atom, and whose depth this method can't give. Such a carrier can still be a small polaron that one atom shares with its neighbours. By r²SCAN or r²SCAN+rVV10, with the self-interaction taken out, most that we examined had over two thirds of their orbital on seven atoms. Whatever that state's energy, the charges +1 and −1 cross 0.34 eV above the valence-band top and 0.91 eV below the conduction-band bottom, so the acceptor level is at least that deep. The charge of +1 may not be stable at all, since the state at a charge of 0 may lie lower.", "Counting from the valence-band top, the study from r²SCAN+rVV10's energies, in the same gap, has (+1/−1) unsettled at 0.20 eV. Not all of that study's levels are settled.", "At a charge of −1, it has 1 Si at 2.33 Å and 3 In at 2.71 Å, where Se had 1 Si at 2.28 Å and 2 In at 2.87 Å. At a charge of +1, it has 1 Si at 2.38 Å, 1 Se at 2.51 Å and 1 In at 2.72 Å, where Se had 1 Si at 2.28 Å, and lies 0.5 Å off the site, and one Se atom has moved 0.7 Å towards the defect's site.", "The remaining notes are on the crystal's structure and ground state.", "The crystal lies 112 meV per atom above another structure of this formula, one built by analogy with a form of InSiTe₃, in space group P-31m.", "At its size, the gap in r²SCAN+rVV10 is typically 20 to 40% too narrow, by our tests, and can be under half the real one."], "on_the_method": {"known_error": "Only two deep acceptors' levels were checked, which were 0.06 and 0.13 eV deeper than measured."}}, "run_times": {"this_property": ["Our DFT code, r²SCAN single point, 2 runs (10 atoms): 14 s (40 k-points) and 23 s (160 k-points) on 4 vCPUs (AMD EPYC).", "Our DFT code, r²SCAN single point with band energies (10 atoms, 40 k-points, bands at 100 k-points): 13 s on 16 vCPUs (AMD EPYC).", "Our DFT code, r²SCAN single point with band energies, 2 runs (10 atoms, 40 k-points): 21 s (bands at 54 k-points) and 25 s (bands at 50 k-points) on 4 vCPUs (AMD EPYC).", "Our DFT code, HSE06 single point with band energies (10 atoms, 80 k-points, bands at 4 k-points): 3.2 min on 16 vCPUs (AMD EPYC).", "Our DFT code, r²SCAN single point with band energies (10 atoms, 96 k-points, bands at 4 k-points): 28 s on 4 vCPUs (Intel Xeon).", "Our DFT code, r²SCAN DFPT Γ-point phonons, permittivity and Born charges with their ground state (10 atoms, 96 k-points, further k-points of its own for the field's response): 44 s on 16 vCPUs (AMD EPYC).", "pydefect, finite-size charge corrections, 16 runs: 2 to 3 s each on 4 vCPUs (AMD EPYC), summing to 35 s.", "Its runs, timed or not, include those on the perfect crystal, and the semilocal search for the defect's structures."]}}